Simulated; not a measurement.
{"formula": "Pd6AuZn", "space_group": "C2/m", "property": "Bader charges", "method": {"name": "r²SCAN, with Bader's analysis of the density", "program": "our DFT code", "known_error": "In our tests on over 100 crystals, our DFT code's and VASP's mean charges of an element differed by 0.01 e in the median, and by about 0.3 e at most, in perchlorates, where our DFT code's match a calculation with all the electrons."}, "notes": ["Sites are numbered by element in the order of the structure's list, and are given only where an element's atoms differ by 0.05 e or more.", "A Bader charge is not an oxidation state: in a salt it's usually smaller, and in an alloy it also counts how the atoms share the space.", "Our own script averages the atoms' charges, and gives any maximum of the density on a bond between two like atoms of a non-metal or metalloid to those atoms.", "Electrons between the atoms, as in an electride, count as an atom's unless the density has a maximum there.", "The values leave out spin–orbit coupling."], "values": {"mean_charges_e": {"Pd": -0.07, "Au": -0.17, "Zn": 0.58}, "charges_of_unlike_sites_e": {"Pd1": -0.03, "Pd2": -0.11, "Pd3": -0.07}, "mean_basin_volumes_Å3": {"Pd": 15.3, "Au": 17.2, "Zn": 11.2}}, "structure": {"cell": {"a": 8.877, "b": 3.881, "c": 7.764, "beta": 115.89}, "sites": [["Pd", "4i", 0.2474, 0, 0.8685], ["Pd", "4i", 0.2495, 0, 0.3786], ["Pd", "4i", 0.4991, 0, 0.2598], ["Au", "2a", 0, 0, 0], ["Zn", "2c", 0, 0, 0.5]], "relaxed_in": "r²SCAN", "starting_structure": "a calculated one from the Alexandria database"}, "ground_state": {"method": "r²SCAN", "program": "our DFT code", "energy_above_hull_meV_per_atom": 2, "magnetic_order": "none"}, "run_times": {"this_property": ["Our DFT code, r²SCAN single point with Bader charges (8 atoms, 810 k-points): 13 s on 16 vCPUs (AMD EPYC)."]}}